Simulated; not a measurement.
{"formula": "Mg2MnIrO6", "space_group": "R3", "property": "orbital make-up of the electronic states", "method": {"name": "r²SCAN+U (U = 1.7 eV on Mn), with Löwdin's projections of the states", "program": "our DFT code", "known_error": "In our tests on eleven compounds of Cr to Ni, VASP's U, which acts on other orbitals than our DFT code's, gave the d states 1 to 9 points more of the valence edge, in one made the lowest empty state another band's, and moved the d states' centre up by up to 0.4 eV and the anion's p down by up to 0.6 in the five where those were compared, while another choice of orbitals often changes a share by 10 to 60% of itself."}, "notes": ["Our DFT code projects the states on free atoms' orbitals, made orthogonal by Löwdin's method, and our own script averages over energy, so counts and shares are approximate.", "A shell's centre is the mean energy of the middle 80% of its filled states, over all its element's atoms, and its marks are the means around their 10% and 90% points. Its count includes its share of the bonds, so a formally empty shell has one too.", "What a shell has below the lowest energy that is counted, as in the 2s bands of N, O and F, is left out, so its count can be short.", "Energies are from the Fermi level, and states are counted down to −12 eV. A shell may have gaps between its marks, so its centre is a mean and needn't be a level. Weight in a distant band can pull a mark far out, and the centre too.", "The U lowers the filled states of the shell that it acts on and raises the empty ones, so these figures depend on its size.", "Densities of states are of both spins, and are converged to about 5%, except beside narrow peaks and in dips. Those at the Fermi level are averaged over about 0.1 eV, so beside a steep edge they take in its tail.", "The rest of the states lies in shells that aren't named, such as most elements' outer s, or in no orbital, as between the atoms. Most metals' empty p shells aren't projected on, so their neighbours' counts and shares take in part of that weight.", "These states are calculated without spin–orbit coupling, which would split Ir 5d.", "The remaining notes are on the crystal's structure and ground state.", "The magnetic orders were compared without spin–orbit coupling, which is strong on Ir, and can change which is lowest.", "r²SCAN+U can choose the wrong magnetic order, or give one to a crystal that really has none."], "caution": "The crystal's structure or ground state is in some doubt; see the notes after the results.", "structure": {"cell": {"a": 5.074, "c": 13.585}, "sites": [["Mg", "3a", 0, 0, 0], ["Mg", "3a", 0, 0, 0.4983], ["Mn", "3a", 0, 0, 0.206], ["Ir", "3a", 0, 0, 0.7029], ["O", "9b", 0.0422, 0.3539, 0.7757], ["O", "9b", 0.0403, 0.6878, 0.2749]], "relaxed_in": "r²SCAN+U (U = 1.7 eV on Mn)", "starting_structure": "a calculated one from the Alexandria database"}, "values": {"filled_shells": {"Mn 3d": {"electrons_per_atom": 4.9, "centre_eV": -4.54, "lower_mark_eV": -6.9, "upper_mark_eV": -1.7}, "Ir 5d": {"electrons_per_atom": 6.5, "centre_eV": -4.17, "lower_mark_eV": -7.2, "upper_mark_eV": -0.6}, "O 2p": {"electrons_per_atom": 5.1, "centre_eV": -4.19, "lower_mark_eV": -7.0, "upper_mark_eV": -1.9}}, "states_at_the_fermi_level_per_eV_per_atom": 0.27, "mean_states_per_eV_per_atom_in_ranges_from_the_fermi_level": {"−1.5 to 0 eV": 0.33, "−0.3 to 0 eV": 0.21, "0 to 0.3 eV": 0.31, "0 to 1.5 eV": 0.2}, "shares_at_the_fermi_level_percent": {"Ir 5d": 53, "O 2p": 39, "Mn 3d": 5, "the rest": 4}, "states_at_the_fermi_level_per_eV_per_atom_of_its_element": {"Mn 3d": 0.12, "Ir 5d": 1.43, "O 2p": 0.18}}, "ground_state": {"method": "r²SCAN+U", "program": "our DFT code", "energy_above_hull_meV_per_atom": 96, "magnetic_order": "ferrimagnetic"}, "notes_on_the_results": {"notes": ["Within 1.5 eV of the Fermi level the density of states, per eV and atom and averaged over about 0.1 eV, is highest (0.58) at −0.80 eV. It stays above half of that from −1.33 to −0.48 eV. Within 1.5 eV of the Fermi level it is lowest (0.000) at the upper end of that range.", "The remaining notes are on the crystal's structure and ground state.", "The electrons with a U may settle in several states, and this is the lowest that a search found in this cell.", "The crystal comes out as a metal with its U, which suits insulators: a U favours moments, and an order of charges or orbitals that would open a gap can be missed."]}, "run_times": {"this_property": ["Our DFT code, r²SCAN+U single point with density of states (10 atoms, 9×9×9 k-mesh, 16×16×16 k-mesh for the density of states, spin-polarised): 81 s on 16 vCPUs (AMD EPYC)."]}}